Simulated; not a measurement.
{"property": "binding of a point defect to a dislocation", "host": "InP", "host_structure": "zinc-blende", "dislocation": "Lomer edge dislocation", "burgers_vector": "1/2⟨110⟩, 4.18 Å long", "line": "⟨110⟩", "glide_plane": "{001}", "core": "P core", "form": "5/7 ring (rings as seen along the line)", "defect": "Au in place of In", "series": ["Substitutes for In, and its vacancy, at the Lomer edge dislocation (P core) in InP, by defect", "Au in place of In at the dislocations of InP, by dislocation"], "definition": "The defect's energy in the perfect crystal less that at its best place found at the core, each over the same cell without it, so that a positive value means attraction. The defect is defined by the atoms added and removed, and may take any shape. The main value has the Fermi level at the middle of each method's own gap, and on each side the charge that HSE06 makes stable there, among those found. The cores' own bands keep their filling.", "cell": "A periodic cell of 560 atoms, 16.7 Å long along the line, has two straight dislocations of opposite sign. Each lies 21 Å from the nearest other, and the cell was strained to cancel its mean stress, except along the line. The two cores are chemically unlike, and can carry opposite charges, which shifts each one's electrostatic potential. One dislocation takes the defect.", "method": "Plane-wave PAW DFT in our DFT code, at 0 K, with no vibrations or spin–orbit coupling. Every run has a cutoff of 330 eV (the middle of its fade, and below the program's default for many elements) and Gaussian smearing of 0.01 eV. r²SCAN relaxed the structures, at its own lattice. The values in HSE06 and a dielectric-dependent r²SCAN hybrid (10.3% exact exchange, which is 1/ε∞ in r²SCAN) are single points on those. Each supercell's energy follows our DFT code's search for lower electronic states, magnetic ones included. The reference is a perfect supercell of 576 atoms with the same length along the line. Forces are under 0.02 eV/Å, at the k-point (¼, ¼, ¼). Charged cells have Kumagai and Oba's correction, with r²SCAN's static permittivity (a mean of 12.7), and the two cells are aligned by the potential at the atoms farthest from the cores. A charge counts only where our own test finds its carriers bound to the defect, and not spread through the cell or along a core. A carrier that only a hybrid's own relaxation would trap is missed.", "search": "At the core the learned potential PET-MAD made 55 relaxations, from unlike sites and from random leaps. At each charge of the main search another learned potential relaxed 35 starts. DFT relaxed 20 structures: the lowest of those and some sites picked for their strain or bonding, and at other charges its own lowest and some with a bond opened. The perfect crystal was searched likewise, with 9 in DFT.", "known_errors": "This kind of calculation missed its small check against measurements. In Si, r²SCAN binds neutral O 44% and neutral B 90% more strongly than measured, and neutral Au 53% more weakly, though measurements average over sites. A weaker check of sites, mostly against images of nitride alloys, passed with 9 of 10: in eight cases in GaN, AlN and diamond (four from one experiment) r²SCAN puts the solute on the observed side of the core, as its size alone would, and in GaN it picks the dislocation that gathers more Al, but not the one that gathers more Mg. Binding energies in other hosts, and the charge levels, are unchecked. In 15 repeats, a cell with 1.8 times the atoms changed r²SCAN's binding by 0.025 eV (3%) on average, and by up to 0.08 eV (20%) for a charged dopant in GaAs. In 5, a longer line changed it by 0.016 eV (1%) on average. In 29 random cases, two searches from different seeds, one twice as wide and neither with exchanges of atoms, gave main values within 0.05 eV in 25. For a vacancy and an interstitial in SiC they differed by 0.6 and 0.7 eV (19 and 66%). In 6 cases the energy at some charge differed by over 0.1 eV, so the other charges and the levels are less sure. On 67 bindings in 14 semiconductors, r²SCAN in VASP differed by 0.024 eV (2%) on average, and at most by 0.18 eV (43%), for Cu in InP. That leaves out five in which VASP ended in another spin state, and those in which it gave no value. In 58 tests of r²SCAN, PBEsol and RPBE on small cells, these settings gave forces within 0.5% of those at 600 eV with the default cores.", "doubts": ["A charged defect's binding here includes the electrostatic potential of a charged line, which depends on the distance to the other core, and in a real crystal on its screening.", "Some of these results are doubtful; see the notes after them."], "charge": {"at_the_core": -2, "in_the_perfect_crystal": -1}, "binding_energy_eV": {"r²SCAN": 0.94, "HSE06": 1.02, "dielectric-dependent r²SCAN hybrid": 1.05}, "agreement": "All find attraction. They span 0.11 eV, or 11% of their mean size.", "second_code": {"about": "r²SCAN single points on the same structures and k-points, in VASP at 520 eV with its own PAW files and from the same starting moments, with the charge −1 on both sides.", "binding_eV": {"VASP": 0.89, "our DFT code": 0.88}}, "by_charge": {"+3": {"r²SCAN at the core": "not calculated", "r²SCAN in the perfect crystal": "leaves holes in a band"}, "+2": {"r²SCAN at the core": "leaves holes in a band", "r²SCAN in the perfect crystal": "4 P at 2.43–2.44 Å, 0.0 μB, and metastable, as freeing carriers to a band gains 0.10 eV"}, "+1": {"r²SCAN at the core": "not calculated", "r²SCAN in the perfect crystal": "4 P at 2.43–2.45 Å, 3.0 μB"}, "0": {"r²SCAN at the core": "4 P at 2.36–2.38 Å, 0.0 μB, and metastable, as freeing carriers to a band gains 0.12 eV", "r²SCAN in the perfect crystal": "4 P at 2.44–2.45 Å, 0.0 μB"}, "−1": {"r²SCAN at the core": "4 P at 2.36–2.47 Å, 1.0 μB", "r²SCAN in the perfect crystal": "4 P at 2.45 Å, 1.0 μB", "binding_eV": {"r²SCAN": 0.88, "HSE06": 0.94}}, "−2": {"r²SCAN at the core": "3 P at 2.37–2.42 Å, 0.0 μB", "r²SCAN in the perfect crystal": "4 P at 2.44–2.45 Å, 0.0 μB", "binding_eV": {"r²SCAN": 1.1, "HSE06": 1.17}}}, "charge_levels": {"about": "Transitions between the charges that count, in eV above the perfect crystal's valence edge, so with no shallow, hydrogen-like ones. HSE06 has only the charges that r²SCAN makes stable, or nearly so, in or near its gap, at the core or in the crystal. The core's are given only within the window in which the clean core stays neutral, as judged by the clean array's bands and by opening a bond to trap two carriers.", "r²SCAN": {"crystal's_gap": 1.03, "in_the_perfect_crystal": {"+1/0": 0.04, "0/−1": 0.31, "−1/−2": 0.67}, "window": [0.37, 0.61], "at_the_core": {"−1/−2": 0.45}, "binding_eV_with_the_Fermi_level_at_the_window's_ends": [0.88, 1.04]}, "HSE06": {"crystal's_gap": 1.36, "in_the_perfect_crystal": {"+1/0": 0.08, "0/−1": 0.42, "−1/−2": 0.83}, "window": [0.44, 0.91], "at_the_core": {"−1/−2": 0.6}, "binding_eV_with_the_Fermi_level_at_the_window's_ends": [0.94, 1.17]}}, "by_place": {"about": "r²SCAN's binding at each unlike place that it relaxed, with the charge 0 there and in the perfect crystal. It leaves out 5 where the defect didn't hold that charge or the other dislocation changed, which may be lower. ", "columns": ["x from the core's middle (Å)", "y", "the clean site's volume (% over the crystal's)", "nearest atoms", "binding (eV)"], "rows": [[0.0, 4.6, -8.1, "4 P at 2.36–2.38 Å", 0.45], [-10.3, 7.1, -0.2, "4 P at 2.42–2.45 Å", 0.35, "between the dislocations"]]}, "structures_in_r²SCAN": {"about": "Of the main states. Atoms are given in Å from the guest, with z along the line, and at the core y normal to {001}. The crystal's nearest neighbours are 2.56 Å apart. A Löwdin charge depends on its basis, and suits only a comparison of the two places.", "clean_core": {"period_ang": 4.18, "in_8.35_ang_of_line": {"rings_of_3_4_5_or_7_atoms": {"5": 4, "7": 4}, "atoms_without_their_four_usual_neighbours": {"P bonded to 3 In and 1 P": 4}}, "shortest_and_longest_bonds_ang": {"In–P": [2.47, 2.72], "P–P": [2.23, 2.23]}, "least_and_greatest_bond_angle_deg": [92, 129]}, "at_the_core": {"ang_from_the_core's_middle": 2.9, "side": "away from the extra half-plane (stretched)", "clean_site's_Voronoi_volume_percent_over_the_crystal's": 7.1, "clean_site's_neighbours": {"P": 4}, "electron's_potential_energy_at_the_clean_site_over_the_far_atoms'_eV": -0.52, "nearest_atoms": "3 P at 2.37–2.42 Å", "ang_off_its_site": 0.84, "host_atoms_that_moved_over_0.3_bonds": 0, "Lowdin_charge_e": 0.55, "moment_added_to_the_cell_muB": 0.0, "charge_correction_eV": 0.22, "atoms": ["Au 0.00 0.00 0.00", "P 0.26 -1.09 -2.09", "P 0.26 -1.09 2.09", "P -0.90 2.25 0.00", "P 2.99 1.96 0.00", "In -1.95 -2.48 -2.12", "In -1.95 -2.48 2.12", "P -3.12 2.47 0.00", "In 2.36 -2.57 2.08", "In 2.36 -2.57 -2.08", "In 0.70 0.38 4.13", "In 0.70 0.38 -4.14", "In -0.20 3.71 -1.99", "In -0.20 3.71 1.99", "P -2.01 -4.01 0.00"]}, "in_the_perfect_crystal": {"nearest_atoms": "4 P at 2.45 Å", "ang_off_its_site": 0.0, "host_atoms_that_moved_over_0.3_bonds": 0, "Lowdin_charge_e": 0.72, "moment_added_to_the_cell_muB": 1.0, "guest's_Hirshfeld_moment_muB": 0.22, "charge_correction_eV": 0.06, "atoms": ["Au 0.00 0.00 0.00", "P 1.10 -0.78 -2.05", "P 1.10 -0.78 2.04", "P 0.08 2.45 -0.01", "P -2.28 -0.89 -0.01", "In -1.14 3.36 2.03", "In -3.55 -0.04 2.03", "In 3.52 0.01 -2.08", "In 1.17 -3.32 -2.08", "In 3.52 0.00 2.08", "In 1.17 -3.32 2.08", "In -1.14 3.36 -2.04", "In -3.55 -0.04 -2.04", "In 0.02 -0.02 4.18", "In 0.01 -0.01 -4.19", "In 2.40 3.44 0.00", "In -2.44 -3.41 0.00"]}}, "notes_on_the_results": {"doubts": ["So whatever happens over about 5 Å from a core may owe more to the cell than to a lone dislocation."]}, "run_times": ["r²SCAN relaxation of the host alone in the dipole's cell, with a search for lower electronic states, in our DFT code (560 atoms): 52 s on one H200.", "a search of a defect's sites and shapes, with the learned potential PET-MAD, 2 runs (560 to 576 atoms): 163 to 272 s each on 16 vCPUs (AMD EPYC 9755, Intel Xeon).", "r²SCAN relaxation of the defect in the dipole's cell, with a search for lower electronic states, in our DFT code, 20 runs (560 atoms): 61 to 733 s each on one H100.", "relaxations with a learned potential, and not DFT, 10 runs (560 to 576 atoms): 3 to 8 s each on one shared H100.", "r²SCAN relaxation of the host after the guest has left, in the dipole's cell, with a search for lower electronic states, in our DFT code (560 atoms): 79 s on one H100.", "HSE06 single point of the defect in the dipole's cell, with a search for lower electronic states, in our DFT code, 3 runs (560 atoms): 118 to 1,019 s each on one H100.", "HSE06 single point of the host alone in the dipole's cell, with a search for lower electronic states, in our DFT code (560 atoms): 99 s on one H200.", "r²SCAN relaxation of carriers that the clean core traps, in the dipole's cell, with a search for lower electronic states, in our DFT code, 2 runs (560 atoms): 76 to 107 s each on one H200.", "dielectric-dependent r²SCAN hybrid single point of the defect in the dipole's cell, with a search for lower electronic states, in our DFT code (560 atoms): 154 s on one H100.", "dielectric-dependent r²SCAN hybrid single point of the host alone in the dipole's cell, with a search for lower electronic states, in our DFT code (560 atoms): 132 s on one H200.", "r²SCAN relaxation of the host alone in the perfect supercell, with a search for lower electronic states, in our DFT code (576 atoms): 46 s on one H100.", "r²SCAN relaxation of the defect in the perfect supercell, with a search for lower electronic states, in our DFT code, 9 runs (576 atoms): 68 to 383 s each on one H100.", "HSE06 single point of the defect in the perfect supercell, with a search for lower electronic states, in our DFT code, 5 runs (576 atoms): 136 to 1,619 s each on one H100.", "HSE06 single point of the host alone in the perfect supercell, with a search for lower electronic states, in our DFT code (576 atoms): 111 s on one H200.", "dielectric-dependent r²SCAN hybrid single point of the defect in the perfect supercell, with a search for lower electronic states, in our DFT code (576 atoms): 222 s on one H100.", "dielectric-dependent r²SCAN hybrid single point of the host alone in the perfect supercell, with a search for lower electronic states, in our DFT code (576 atoms): 148 s on one H200."]}